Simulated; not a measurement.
{"formula": "V2RhPt3", "space_group": "Pmm2", "property": "Bader charges", "method": {"name": "r²SCAN, with Bader's analysis of the density", "program": "our DFT code", "known_error": "In our tests on over 100 crystals, our DFT code's and VASP's mean charges of an element differed by 0.01 e in the median, and by about 0.3 e at most, in perchlorates, where our DFT code's match a calculation with all the electrons."}, "notes": ["Sites are numbered by element in the order of the structure's list, and are given only where an element's atoms differ by 0.05 e or more.", "A Bader charge is not an oxidation state: in a salt it's usually smaller, and in an alloy it also counts how the atoms share the space.", "Our own script averages the atoms' charges, and gives any maximum of the density on a bond between two like atoms of a non-metal or metalloid to those atoms.", "Electrons between the atoms, as in an electride, count as an atom's unless the density has a maximum there.", "The values leave out spin–orbit coupling."], "caution": "The crystal's structure or ground state is in some doubt; see the notes after the results.", "structure": {"cell": {"a": 2.717, "b": 3.75, "c": 8.398}, "sites": [["V", "1a", 0, 0, 0], ["V", "1d", 0.5, 0.5, 0.4886], ["Rh", "1a", 0, 0, 0.3376], ["Pt", "1a", 0, 0, 0.6542], ["Pt", "1d", 0.5, 0.5, 0.1636], ["Pt", "1d", 0.5, 0.5, 0.8382]], "relaxed_in": "r²SCAN", "starting_structure": "a calculated one from the Open Quantum Materials Database"}, "values": {"mean_charges_e": {"V": 1.27, "Rh": -0.43, "Pt": -0.7}, "charges_of_unlike_sites_e": {"Pt1": -0.68, "Pt2": -0.77, "Pt3": -0.66}, "mean_basin_volumes_Å3": {"V": 9.3, "Rh": 15.1, "Pt": 17.3}}, "ground_state": {"method": "r²SCAN", "program": "our DFT code", "energy_above_hull_meV_per_atom": 34, "magnetic_order": "antiferromagnetic"}, "notes_on_the_results": {"notes": ["The remaining notes are on the crystal's structure and ground state.", "Only some starts reach its moments, and DFT often gives such a metal moments that the real one lacks, so this one's may not be real."]}, "run_times": {"this_property": ["Our DFT code, r²SCAN single point with Bader charges (12 atoms, 504 k-points, spin-polarised): 80 s on 16 vCPUs (AMD EPYC)."]}}